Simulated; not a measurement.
{"formula": "HgCdTe2", "space_group": "Pmn2_1", "property": "large polarons", "method": {"name": "r²SCAN+rVV10, by Fröhlich's model and Feynman's solution of it, from the band masses, the Born charges and the vibrations at Γ, with the response to a field in r²SCAN", "program": "dft", "known_error": "In our tests on six simple semiconductors and halides, the electrons' coupling lay within 20% of the value that follows from measurements in five (listed by Devreese, arXiv:cond-mat/0004497) and was half of it in CuCl (whose measured phonon we took from memory), and holes, edges of d or f bands and compounds of Pb, Bi or Po weren't tested."}, "notes": ["Spin–orbit coupling is left out. Where an edge is made of the levels of Hg or Te, other than s levels, it can change that carrier's mass severalfold, and the other values change with the mass.", "Masses are in electron masses, at the polar phonons' energy from each band edge, and α is the Fröhlich coupling. The model leaves out short-range forces, which can trap a carrier whatever its α.", "The remaining notes are on the crystal's structure and ground state.", "The ground state's two gaps alone don't show whether spin–orbit coupling has inverted the bands.", "With spin–orbit coupling a gap in r²SCAN+rVV10 is usually too narrow, unless the bands are inverted, so it needn't be nearer the real one than the gap without."], "caution": "Some of these results are doubtful; see the notes after them.", "values": {"electron_frohlich_coupling": null, "electron_polaron_binding_meV": null, "electron_polaron_mass_m_e": null, "hole_frohlich_coupling": null, "hole_polaron_binding_meV": null, "hole_polaron_mass_m_e": null, "mean_longitudinal_polar_phonon_meV": null}, "structure": {"cell": {"a": 4.604, "b": 7.965, "c": 7.568}, "sites": [["Hg", "2a", 0, 0.0829, 0], ["Cd", "2a", 0, 0.4177, 0.4997], ["Te", "2a", 0, 0.0841, 0.3739], ["Te", "2a", 0, 0.4173, 0.8729]], "relaxed_in": "r²SCAN+rVV10", "starting_structure": "a calculated one from the Alexandria database"}, "ground_state": {"method": "r²SCAN+rVV10", "program": "dft", "energy_above_hull_meV_per_atom": 9, "magnetic_order": "none"}, "notes_on_the_results": {"notes": ["A polar vibration is so soft that the coupling depends on small errors in the forces. The lowest polar one lies at 19 cm⁻¹, and its kinetic energy is 46% Hg, 35% Te and 19% Cd. Adding (2.5 meV)² to the square of each vibration's energy changes the coupling by more than our limit of 8%.", "ε∞ is 10.09 and ε₀ is 14.9, and 1/ε∞ − 1/ε₀, as a mean over directions, is 0.0319. The longitudinal polar modes that screen most lie between 11 and 19 meV. Of all this, only ε∞ counts as a value.", "Electrons, at Γ: the conductivity mass is 0.033, and α uses ⟨√m⟩² = 0.033. Summed over the polar modes, α is 0.18, and with a mean phonon of 15 meV the length √(ħ/2mω) is 86.8 Å. The polaron is bound by 2.7 meV, and its mass is 0.034. None of these numbers for the electrons counts as a value, since they rest on that soft vibration.", "Holes, at Γ: the conductivity mass is 0.21, and α uses ⟨√m⟩² = 0.31, over 2 bands. Summed over the polar modes, α is 0.55, and with a mean phonon of 15 meV the length √(ħ/2mω) is 28.3 Å. The polaron is bound by 8.5 meV, and its mass is 0.28. With the band's anisotropy, the coupling is taken to add to the polaron's mass as α = 1.40 would in a round band. By direction and band, the masses run from about 0.035 to 1.2 or more, so one mass stands for them only roughly. None of these numbers for the holes counts as a value, since they rest on that soft vibration.", "The lowest vibration at Γ, at 13 cm⁻¹, is too near zero to tell whether the crystal would distort.", "With so narrow a calculated gap, ε∞ and a light band's mass can be far off, and the polarons' values with them.", "The remaining notes are on the crystal's structure and ground state.", "In r²SCAN+rVV10, a gap as narrow as this crystal's is often half the real one, or less."]}, "run_times": {"this_property": ["r²SCAN+rVV10 finite-difference Γ-point phonons with their ground state (8 atoms, 144 k-points): 94 s on 16 vCPUs (AMD EPYC).", "r²SCAN DFPT permittivity and Born charges with their ground state (8 atoms, 144 k-points, further k-points of its own for the field's response): 83 s on 16 vCPUs (AMD EPYC).", "r²SCAN+rVV10 single point with band energies (8 atoms, 90 k-points, bands at 56 k-points): 12 s on 16 vCPUs (AMD EPYC).", "Together these used 50 vCPU-minutes."]}}